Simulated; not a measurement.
{"formula": "Ca2SnSe4", "space_group": "Cmmm", "property": "band gap", "method": {"name": "HSE06, without phonons or spin–orbit coupling, but for the values that name the coupling", "program": "dft", "known_error": "In our tests on 150 semiconductors to which it gave 1 to 4 eV, HSE06 missed the measured gap by 0.3 eV on average, and was up to about 1 eV too narrow in ionic ones."}, "notes": ["The change that spin–orbit coupling makes to the gap is from HSE06 made self-consistent with it.", "In our tests on 16 gaps under 4 eV, HSE06 with the coupling was 0.2 eV narrower than measured on average, and it can be 1 eV narrower in an ionic crystal."], "caution": "The crystal's structure or ground state is in some doubt; see the notes after the results.", "structure": {"cell": {"a": 8.406, "b": 11.722, "c": 4.003}, "sites": [["Ca", "4e", 0.25, 0.25, 0], ["Sn", "2c", 0.5, 0, 0.5], ["Se", "4g", 0.275, 0, 0], ["Se", "4j", 0, 0.2662, 0.5]], "relaxed_in": "r²SCAN+rVV10", "starting_structure": "a calculated one, made by putting other elements into a structure from the Materials Project or the Crystallography Open Database and relaxing it with the learned potential PET-OMat"}, "values": {"band_gap_eV": 1.19, "gap_type": "direct", "valence_top_at": "Γ", "conduction_bottom_at": "Γ", "least_direct_gap_eV": 1.19, "band_gap_with_spin_orbit_eV": 1.1, "least_direct_gap_with_spin_orbit_eV": 1.1}, "ground_state": {"method": "r²SCAN+rVV10", "program": "dft", "energy_above_hull_meV_per_atom": 51, "band_gap_eV": 0.7, "band_gap_with_spin_orbit_eV": 0.64, "magnetic_order": "none"}, "notes_on_the_results": {"notes": ["The remaining notes are on the crystal's structure and ground state.", "Another structure of this formula, one built by analogy with a form of Ca₂SiSe₄, in space group Pnma, lies 14 meV per atom below the crystal."]}, "run_times": {"this_property": ["HSE06 single point with band energies (7 atoms, 105 k-points, bands at 6 k-points): 32 s on 16 vCPUs (AMD EPYC).", "HSE06 single point (7 atoms, 16 k-points): 8 s on 16 vCPUs (AMD EPYC).", "HSE06+SOC single point (7 atoms, 16 k-points): 46 s on 16 vCPUs (AMD EPYC).", "Together these used 23 vCPU-minutes."]}}